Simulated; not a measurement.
{"material": "TiSi on 3C-SiC(110)", "family": "contacts to silicon carbide", "design": {"semiconductor": "3C-SiC", "face": "(110)", "contact": "TiSi"}, "name": "TiSi on 3C-SiC(110)", "semiconductor": "3C-SiC", "semiconductor_face": "(110)", "contact": "TiSi", "contact_structure": "FeB type", "contact_space_group": "Pnma", "spin": "none, so any magnetic order is left out", "terminating_element": null, "segregated_element": null, "method": "Periodic cells of alternating semiconductor and contact, each with two interfaces and its own orientation of the contact, which takes the strain. The learned potential PET-MAD chose each cell's endings and arrangement. Our DFT code then relaxed all but the semiconductor's middle in r²SCAN (PAW, 480 eV). A barrier joins r²SCAN's Fermi level to the bulk's HSE06 band edges through the electrostatic potential in that middle, with spin–orbit coupling in the valence edge. It and the interface energy are means of the cell's two interfaces. The interface energy is against the bulk semiconductor and the strained contact, whose strain energy is the learned potential's, at the chemical potentials given, which are in the middle of any range that is left free, and against the pure element for any added atoms. That with no reservoir has each cell at the potentials that favour it least, of those that the two crystals allow. A relaxation has settled once its forces are under 0.12 eV/Å and the next step promises under 0.03 eV, or once they are under 0.35 eV/Å and two steps have gained under 0.03 eV.", "check_against_measurements": {"summary": "This method failed its comparison with measurements on such contacts. Against 8 published barriers of cleanly laid or reacted contacts on bare 6H-SiC, it was 0.39 eV off (root mean square), and 0.18 eV too high on average. Seven more, on oxygen-covered 3C-SiC, were 0.71 eV too low. Over all 15, the difference between two contacts was 0.51 eV off, which is worse than the 0.41 eV of predicting none, and had the right sign in only 12 of 23 pairs that differ by 0.2 eV or more. Most compounds, and interface energies, are unchecked. The calculated gaps are 0.11 to 0.14 eV under the measured ones in Hara's thesis (Kyoto University). So these values are this method's, and aren't known to be a real contact's.", "properties": {}}, "notes": ["every interface is clean and at 0 K; the search lets the outer 3 to 4 Å of each crystal mix, which for a reactive metal can take up most or all of the contact, as that may be only 11 Å thick", "the search is short and can miss the lowest arrangement, and the barriers have no image lowering or band bending", "the k-mesh is shifted to leave out the zone's centre, so states at a band's very edge aren't sampled; a negative barrier means that the Fermi level lies in the band, and its size is rough", "VASP supplied the band edges' small steps from the k-mesh to the true extrema, and the spin–orbit shift"], "electron_barrier_eV": 0.39, "hole_barrier_eV": 1.84, "hse06_band_gap_eV": 2.22, "interface_energy_J_per_m2": 2.59, "interface_energy_with_no_reservoir_J_per_m2": 2.75, "values_are": "means over the cells", "cells_without_a_result": 0, "barrier_standard_error_eV": 0.19, "barrier_standard_error_is": "from the 0.27 eV by which such a contact's cells usually scatter", "chemical_potentials_against_the_elements_eV": {"Si": -0.36, "C": -0.36, "Ti": -1.25}, "cells": [{"contact_face": "(100)", "contact_strains_percent": [0.8, -2.1], "area_angstrom2": 53.6, "formula": "C52Si76Ti30", "electron_barrier_eV": 0.34, "hole_barrier_eV": 1.88, "interface_energy_J_per_m2": 2.76, "k_mesh": [4, 4, 1], "largest_force_eV_per_angstrom": 0.056, "relaxation_settled": true, "thickest_mixed_layer_angstrom": 0.0, "contact_atoms": 54, "contact_atoms_over_3.6_angstrom_from_the_semiconductors": 40, "structure_from_the_learned_potential": {"lattice_angstrom": [[6.157, 0.0, 0.0], [0.0, 8.707, 0.0], [-1.018, 1.442, 35.516]], "species": ["Si", "Si", "Si", "Si", "Si", "Si", "Ti", "Ti", "Ti", "Ti", "Ti", "Ti", "C", "C", "C", "Si", "Si", "Si", "Si", "C", "Si", "Si", "C", "Si", "C", "C", "Si", "C", "Si", "C", "Si", "C", "Si", "C", "Si", "C", "Si", "C", "Si", "C", "Si", "C", "Si", "C", "Si", "C", "Si", "C", "Si", "C", "Si", "C", "Si", "C", "Si", "C", "Si", "C", "Si", "C", "Si", "C", "Si", "C", "Si", "C", "Si", "C", "Si", "C", "Si", "C", "Si", "C", "Si", "C", "Si", "C", "Si", "C", "Si", "C", "Si", "C", "Si", "C", "Si", "C", "Si", "C", "Si", "C", "Si", "Si", "Si", "Si", "C", "C", "C", "C", "C", "C", "Si", "C", "Si", "C", "Si", "Si", "Si", "Si", "C", "Si", "Si", "C", "C", "C", "Ti", "Ti", "Ti", "Ti", "Ti", "Ti", "Si", "Si", "Si", "Si", "Si", "Si", "Ti", "Ti", "Ti", "Ti", "Ti", "Ti", "Si", "Si", "Si", "Si", "Si", "Si", "Ti", "Ti", "Ti", "Ti", "Ti", "Ti", "Si", "Si", "Si", "Si", "Si", "Si", "Ti", "Ti", "Ti", "Ti", "Ti", "Ti"], "cartesian_positions_angstrom": [[4.545, 6.06, -12.313], [2.311, 0.243, -12.194], [0.334, 3.167, -12.219], [0.663, 5.455, -11.9], [4.623, 8.44, -11.784], [2.609, 2.608, -11.708], [2.728, 6.829, -10.701], [0.3, 1.162, -10.604], [4.616, 4.078, -10.525], [5.971, 7.01, -10.281], [3.297, 0.919, -9.944], [1.626, 4.21, -9.919], [0.087, 3.297, -8.594], [3.134, 3.216, -8.574], [3.023, 7.739, -8.536], [4.757, 2.208, -8.435], [1.56, 2.063, -8.424], [4.467, 6.551, -8.425], [1.524, 6.64, -8.407], [6.076, 7.663, -8.414], [0.012, 4.355, -6.991], [3.092, 4.302, -6.978], [1.558, 5.42, -6.964], [3.075, 0.023, -6.946], [4.603, 5.41, -6.942], [4.628, 1.106, -6.901], [6.137, 0.001, -6.894], [1.523, 1.077, -6.854], [4.616, 6.516, -5.387], [3.073, 3.269, -5.4], [4.617, 2.193, -5.372], [3.086, 7.616, -5.413], [1.549, 6.52, -5.391], [6.156, 3.286, -5.415], [1.533, 2.192, -5.361], [6.158, 7.598, -5.383], [0.0, 0.0, -3.848], [4.618, 5.442, -3.848], [0.0, 4.354, -3.848], [4.618, 1.088, -3.848], [3.079, 0.0, -3.848], [1.539, 5.442, -3.848], [3.079, 4.354, -3.848], [1.539, 1.088, -3.848], [1.539, 2.177, -2.309], [0.0, 7.619, -2.309], [1.539, 6.531, -2.309], [0.0, 3.265, -2.309], [4.618, 2.177, -2.309], [3.079, 7.619, -2.309], [4.618, 6.531, -2.309], [3.079, 3.265, -2.309], [3.079, 4.354, -0.77], [1.539, 1.088, -0.77], [3.079, 0.0, -0.77], [1.539, 5.442, -0.77], [6.157, 4.354, -0.77], [4.618, 1.088, -0.77], [6.157, 0.0, -0.77], [4.618, 5.442, -0.77], [4.618, 6.531, 0.77], [3.079, 3.265, 0.77], [4.618, 2.177, 0.77], [3.079, 7.619, 0.77], [1.539, 6.531, 0.77], [0.0, 3.265, 0.77], [1.539, 2.177, 0.77], [0.0, 7.619, 0.77], [0.0, 0.0, 2.309], [4.618, 5.442, 2.309], [0.0, 4.354, 2.309], [4.618, 1.088, 2.309], [3.079, 0.0, 2.309], [1.539, 5.442, 2.309], [3.079, 4.354, 2.309], [1.539, 1.088, 2.309], [1.539, 2.177, 3.848], [0.0, 7.619, 3.848], [1.539, 6.531, 3.848], [0.0, 3.265, 3.848], [4.618, 2.177, 3.848], [3.079, 7.619, 3.848], [4.618, 6.531, 3.848], [3.079, 3.265, 3.848], [3.08, 4.351, 5.394], [1.542, 1.088, 5.394], [3.078, -0.0, 5.39], [1.537, 5.438, 5.379], [0.0, 4.345, 5.384], [4.615, 1.085, 5.389], [-0.001, 0.003, 5.394], [4.62, 5.441, 5.389], [1.532, 6.541, 6.898], [4.618, 6.545, 6.913], [4.614, 2.16, 6.929], [1.549, 2.165, 6.935], [-0.0, 3.24, 6.924], [3.072, 7.618, 6.938], [3.085, 3.259, 6.955], [-0.001, 7.636, 6.956], [1.524, 5.426, 8.392], [4.629, 5.456, 8.44], [6.137, 4.35, 8.436], [4.602, 1.052, 8.481], [3.075, 4.372, 8.488], [1.557, 1.061, 8.504], [3.092, 8.65, 8.517], [0.011, -0.003, 8.533], [1.522, 2.28, 9.946], [4.466, 2.192, 9.964], [6.075, 3.304, 9.958], [1.563, 6.412, 9.959], [4.758, 6.555, 9.972], [3.021, 3.378, 10.078], [3.136, 7.563, 10.115], [0.089, 7.644, 10.134], [1.627, 8.559, 11.46], [3.301, 5.265, 11.48], [5.968, 2.635, 11.824], [4.622, 8.423, 12.068], [0.305, 5.502, 12.136], [2.734, 2.468, 12.24], [2.612, 6.951, 13.245], [4.629, 4.078, 13.321], [0.668, 1.09, 13.444], [2.318, 4.589, 13.733], [0.339, 7.508, 13.757], [4.548, 1.697, 13.853], [0.445, 3.239, 14.771], [2.601, 0.289, 14.752], [4.54, 6.16, 14.725], [3.519, 3.235, 15.668], [5.612, 0.293, 15.718], [1.485, 6.126, 15.655], [1.433, 1.714, 16.568], [3.474, 7.514, 16.598], [5.501, 4.631, 16.566], [1.573, 4.018, 17.162], [3.647, 1.117, 17.174], [5.701, 6.91, 17.178], [5.62, 2.509, 18.031], [1.513, 8.319, 18.038], [3.557, 5.402, 18.037], [2.529, 2.506, 19.016], [4.6, 8.314, 19.022], [0.488, 5.41, 19.021], [0.551, 1.118, 19.89], [2.624, 6.923, 19.882], [4.675, 4.005, 19.877], [2.449, 4.612, 20.462], [4.476, 1.729, 20.486], [0.412, 7.52, 20.484], [0.46, 3.226, 21.401], [2.497, 0.333, 21.385], [4.59, 6.098, 21.333], [3.516, 3.256, 22.331], [5.58, 0.335, 22.28], [1.576, 6.096, 22.304]]}, "structure_relaxed_in_r2scan": {"lattice_angstrom": [[6.157, 0.0, 0.0], [0.0, 8.707, 0.0], [-1.022, 1.448, 35.452]], "species": ["Si", "Si", "Si", "Si", "Si", "Si", "Ti", "Ti", "Ti", "Ti", "Ti", "Ti", "C", "C", "C", "Si", "Si", "Si", "Si", "C", "Si", "Si", "C", "Si", "C", "C", "Si", "C", "Si", "C", "Si", "C", "Si", "C", "Si", "C", "Si", "C", "Si", "C", "Si", "C", "Si", "C", "Si", "C", "Si", "C", "Si", "C", "Si", "C", "Si", "C", "Si", "C", "Si", "C", "Si", "C", "Si", "C", "Si", "C", "Si", "C", "Si", "C", "Si", "C", "Si", "C", "Si", "C", "Si", "C", "Si", "C", "Si", "C", "Si", "C", "Si", "C", "Si", "C", "Si", "C", "Si", "C", "Si", "C", "Si", "Si", "Si", "Si", "C", "C", "C", "C", "C", "C", "Si", "C", "Si", "C", "Si", "Si", "Si", "Si", "C", "Si", "Si", "C", "C", "C", "Ti", "Ti", "Ti", "Ti", "Ti", "Ti", "Si", "Si", "Si", "Si", "Si", "Si", "Ti", "Ti", "Ti", "Ti", "Ti", "Ti", "Si", "Si", "Si", "Si", "Si", "Si", "Ti", "Ti", "Ti", "Ti", "Ti", "Ti", "Si", "Si", "Si", "Si", "Si", "Si", "Ti", "Ti", "Ti", "Ti", "Ti", "Ti"], "cartesian_positions_angstrom": [[4.53, 6.04, -12.306], [2.322, 0.214, -12.22], [0.331, 3.161, -12.242], [0.663, 5.453, -11.894], [4.619, 8.413, -11.793], [2.601, 2.566, -11.721], [2.718, 6.806, -10.678], [0.332, 1.12, -10.738], [4.626, 4.082, -10.497], [5.975, 7.016, -10.283], [3.303, 0.896, -9.94], [1.637, 4.165, -9.983], [0.083, 3.34, -8.573], [3.138, 3.217, -8.582], [3.024, 7.728, -8.545], [4.775, 2.204, -8.46], [1.54, 2.068, -8.452], [4.475, 6.529, -8.444], [1.521, 6.613, -8.406], [6.096, 7.65, -8.412], [0.013, 4.366, -6.977], [3.085, 4.298, -6.976], [1.56, 5.426, -6.937], [3.076, 0.024, -6.959], [4.593, 5.413, -6.941], [4.634, 1.108, -6.91], [6.14, -0.003, -6.902], [1.525, 1.084, -6.87], [4.612, 6.519, -5.392], [3.075, 3.263, -5.395], [4.619, 2.189, -5.379], [3.084, 7.624, -5.41], [1.549, 6.526, -5.389], [6.155, 3.284, -5.407], [1.532, 2.189, -5.369], [6.156, 7.604, -5.381], [0.0, 0.0, -3.848], [4.618, 5.442, -3.848], [0.0, 4.354, -3.848], [4.618, 1.088, -3.848], [3.079, 0.0, -3.848], [1.539, 5.442, -3.848], [3.079, 4.354, -3.848], [1.539, 1.088, -3.848], [1.539, 2.177, -2.309], [0.0, 7.619, -2.309], [1.539, 6.531, -2.309], [0.0, 3.265, -2.309], [4.618, 2.177, -2.309], [3.079, 7.619, -2.309], [4.618, 6.531, -2.309], [3.079, 3.265, -2.309], [3.079, 4.354, -0.77], [1.539, 1.088, -0.77], [3.079, 0.0, -0.77], [1.539, 5.442, -0.77], [6.157, 4.354, -0.77], [4.618, 1.088, -0.77], [6.157, 0.0, -0.77], [4.618, 5.442, -0.77], [4.618, 6.531, 0.77], [3.079, 3.265, 0.77], [4.618, 2.177, 0.77], [3.079, 7.619, 0.77], [1.539, 6.531, 0.77], [0.0, 3.265, 0.77], [1.539, 2.177, 0.77], [0.0, 7.619, 0.77], [0.0, 0.0, 2.309], [4.618, 5.442, 2.309], [0.0, 4.354, 2.309], [4.618, 1.088, 2.309], [3.079, 0.0, 2.309], [1.539, 5.442, 2.309], [3.079, 4.354, 2.309], [1.539, 1.088, 2.309], [1.539, 2.177, 3.848], [0.0, 7.619, 3.848], [1.539, 6.531, 3.848], [0.0, 3.265, 3.848], [4.618, 2.177, 3.848], [3.079, 7.619, 3.848], [4.618, 6.531, 3.848], [3.079, 3.265, 3.848], [3.08, 4.354, 5.397], [1.543, 1.089, 5.39], [3.079, -0.001, 5.394], [1.536, 5.44, 5.382], [-0.001, 4.348, 5.386], [4.615, 1.089, 5.39], [-0.001, 0.005, 5.395], [4.62, 5.444, 5.389], [1.531, 6.54, 6.908], [4.621, 6.542, 6.921], [4.612, 2.164, 6.936], [1.55, 2.171, 6.932], [-0.0, 3.248, 6.922], [3.075, 7.614, 6.938], [3.085, 3.27, 6.956], [-0.001, 7.638, 6.949], [1.526, 5.436, 8.412], [4.635, 5.461, 8.454], [6.142, 4.349, 8.445], [4.594, 1.058, 8.485], [3.077, 4.377, 8.504], [1.561, 1.071, 8.481], [3.085, 8.65, 8.52], [0.014, 0.012, 8.521], [1.523, 2.257, 9.953], [4.476, 2.175, 9.988], [6.097, 3.296, 9.957], [1.54, 6.42, 9.996], [4.776, 6.557, 10.004], [3.024, 3.373, 10.091], [3.139, 7.569, 10.126], [0.083, 7.694, 10.117], [1.638, 8.515, 11.53], [3.307, 5.247, 11.486], [5.975, 2.658, 11.83], [4.633, 8.429, 12.043], [0.338, 5.466, 12.281], [2.721, 2.449, 12.224], [2.604, 6.917, 13.27], [4.624, 4.057, 13.341], [0.667, 1.096, 13.444], [2.327, 4.563, 13.768], [0.332, 7.51, 13.791], [4.532, 1.68, 13.855], [0.431, 3.235, 14.777], [2.589, 0.266, 14.74], [4.531, 6.134, 14.724], [3.538, 3.226, 15.703], [5.627, 0.307, 15.744], [1.495, 6.131, 15.685], [1.438, 1.717, 16.565], [3.48, 7.515, 16.594], [5.506, 4.635, 16.575], [1.569, 4.012, 17.146], [3.641, 1.105, 17.163], [5.699, 6.906, 17.165], [5.605, 2.503, 17.987], [1.503, 8.316, 18.004], [3.55, 5.4, 18.0], [2.519, 2.505, 18.999], [4.589, 8.307, 19.014], [0.475, 5.408, 19.01], [0.546, 1.112, 19.857], [2.617, 6.912, 19.845], [4.67, 4.002, 19.839], [2.454, 4.612, 20.416], [4.477, 1.733, 20.426], [0.414, 7.523, 20.44], [0.468, 3.233, 21.315], [2.511, 0.325, 21.303], [4.604, 6.111, 21.262], [3.506, 3.232, 22.283], [5.563, 0.333, 22.224], [1.567, 6.072, 22.266]]}}, {"contact_face": "(110)", "contact_strains_percent": [6.9, 1.2], "area_angstrom2": 40.2, "formula": "C48Si66Ti18", "electron_barrier_eV": 0.43, "hole_barrier_eV": 1.79, "interface_energy_J_per_m2": 2.43, "rough_electron_barriers_at_the_semiconductors_upper_and_lower_faces_from_the_field_in_its_middle_eV": [0.18, 0.67], "k_mesh": [6, 4, 1], "largest_force_eV_per_angstrom": 0.043, "relaxation_settled": true, "thickest_mixed_layer_angstrom": 0.0, "contact_atoms": 36, "contact_atoms_over_3.6_angstrom_from_the_semiconductors": 23, "structure_from_the_learned_potential": {"lattice_angstrom": [[3.079, 4.354, 0.0], [-6.157, 4.354, 0.0], [0.709, -3.495, 38.96]], "species": ["Ti", "Ti", "Si", "Si", "Ti", "Ti", "Si", "Ti", "Si", "Si", "C", "C", "Si", "Si", "C", "Si", "C", "C", "Si", "Si", "C", "Si", "C", "Si", "Si", "C", "C", "C", "Si", "C", "C", "Si", "Si", "Si", "C", "Si", "C", "Si", "C", "Si", "C", "Si", "C", "Si", "C", "Si", "C", "Si", "C", "Si", "C", "Si", "C", "Si", "C", "Si", "C", "Si", "C", "Si", "C", "Si", "C", "Si", "C", "Si", "C", "Si", "C", "Si", "C", "Si", "C", "Si", "C", "Si", "C", "Si", "C", "Si", "C", "Si", "Si", "C", "Si", "C", "C", "Si", "C", "Si", "C", "C", "Si", "C", "Si", "Si", "C", "Si", "C", "Si", "C", "Si", "Si", "C", "C", "Ti", "Si", "Si", "Ti", "Ti", "Si", "Si", "Ti", "Ti", "Si", "Si", "Ti", "Ti", "Si", "Si", "Ti", "Ti", "Si", "Si", "Ti", "Ti", "Si", "Si", "Ti", "Ti", "Si", "Si"], "cartesian_positions_angstrom": [[-1.123, 5.096, -15.955], [1.965, 4.515, -15.457], [-0.173, 2.794, -14.967], [-2.118, 7.503, -14.724], [-4.342, 5.662, -14.422], [-2.817, 3.008, -13.744], [-1.9, 5.458, -13.528], [0.369, 4.381, -13.135], [-0.084, 0.233, -12.957], [1.511, 2.156, -11.642], [-3.044, 3.24, -11.61], [-3.096, 7.651, -11.532], [-1.535, 6.602, -11.506], [-1.502, 2.157, -11.503], [-0.001, 3.252, -11.486], [-3.065, 4.341, -10.086], [-4.61, 5.429, -10.065], [-1.54, 5.442, -10.019], [-0.003, 4.352, -9.989], [-0.005, 0.002, -9.984], [1.533, 5.425, -9.963], [1.543, 2.171, -8.494], [-3.08, 3.276, -8.496], [-1.537, 6.533, -8.471], [-1.545, 2.184, -8.453], [-3.077, 7.614, -8.46], [-0.0, 3.26, -8.456], [-4.619, 5.441, -6.944], [-3.079, 4.356, -6.945], [-1.537, 5.442, -6.933], [-1.541, 1.089, -6.919], [-0.001, -0.0, -6.925], [0.002, 4.353, -6.921], [-1.539, 6.531, -5.39], [-3.079, 3.268, -5.396], [-4.618, 6.528, -5.394], [-3.079, 7.618, -5.387], [-1.54, 2.179, -5.384], [0.0, 3.264, -5.385], [-3.079, 4.354, -3.848], [-1.539, 5.442, -3.848], [-6.157, 4.354, -3.848], [-4.618, 5.442, -3.848], [0.0, 4.354, -3.848], [-1.539, 1.088, -3.848], [-1.539, 6.531, -2.309], [-3.079, 3.265, -2.309], [-4.618, 6.531, -2.309], [-3.079, 7.619, -2.309], [-1.539, 2.177, -2.309], [0.0, 3.265, -2.309], [-3.079, 4.354, -0.77], [-1.539, 5.442, -0.77], [-6.157, 4.354, -0.77], [-4.618, 5.442, -0.77], [0.0, 4.354, -0.77], [-1.539, 1.088, -0.77], [-1.539, 6.531, 0.77], [-3.079, 3.265, 0.77], [-4.618, 6.531, 0.77], [-3.079, 7.619, 0.77], [-1.539, 2.177, 0.77], [0.0, 3.265, 0.77], [-3.079, 4.354, 2.309], [-1.539, 5.442, 2.309], [-6.157, 4.354, 2.309], [-4.618, 5.442, 2.309], [0.0, 4.354, 2.309], [-1.539, 1.088, 2.309], [-1.539, 6.531, 3.848], [-3.079, 3.265, 3.848], [-4.618, 6.531, 3.848], [-3.079, 7.619, 3.848], [-1.539, 2.177, 3.848], [0.0, 3.265, 3.848], [-3.08, 4.352, 5.392], [-1.539, 5.441, 5.395], [-6.156, 4.355, 5.38], [-4.617, 5.442, 5.394], [-0.001, 4.352, 5.385], [-1.541, 1.086, 5.388], [-1.542, 2.174, 6.924], [1.544, 2.178, 6.931], [-3.075, 7.619, 6.918], [-1.54, 6.528, 6.934], [-0.001, 3.258, 6.926], [-3.081, 3.264, 6.946], [0.009, 0.008, 8.437], [-1.545, 1.078, 8.464], [-0.006, 4.342, 8.458], [-1.538, 5.429, 8.486], [-4.614, 5.455, 8.494], [-3.082, 4.351, 8.489], [-3.046, 7.605, 9.953], [-1.547, 2.152, 10.001], [-1.536, 6.516, 10.015], [-0.031, 3.256, 10.009], [1.546, 2.201, 10.04], [-3.084, 3.242, 10.055], [-6.049, 4.41, 11.402], [1.551, 5.352, 11.494], [-0.075, 4.379, 11.528], [-3.102, 4.356, 11.582], [-1.595, 5.462, 11.599], [-4.591, 5.541, 11.606], [1.64, 3.305, 13.02], [-2.235, 6.489, 13.111], [-1.157, 1.743, 13.174], [-4.633, 4.66, 13.716], [-1.418, 4.118, 14.003], [-0.386, 6.701, 14.519], [0.489, 2.532, 14.969], [1.476, 5.017, 15.391], [-3.13, 6.724, 15.714], [-5.304, 4.86, 16.188], [-1.103, 5.25, 16.371], [-3.176, 3.569, 16.793], [-0.143, 2.971, 17.368], [0.854, 5.676, 17.74], [-4.17, 5.984, 17.986], [2.852, 4.131, 18.398], [-1.723, 5.772, 18.846], [-3.92, 3.934, 19.249], [0.244, 4.244, 19.571], [-1.823, 2.577, 19.944], [1.268, 1.996, 20.439], [2.259, 4.68, 20.824], [-2.774, 5.004, 21.083], [-1.914, 7.529, 21.492], [-0.334, 4.805, 22.0], [-2.538, 2.971, 22.368], [1.641, 3.28, 22.704]]}, "structure_relaxed_in_r2scan": {"lattice_angstrom": [[3.079, 4.354, 0.0], [-6.157, 4.354, 0.0], [0.734, -3.507, 38.964]], "species": ["Ti", "Ti", "Si", "Si", "Ti", "Ti", "Si", "Ti", "Si", "Si", "C", "C", "Si", "Si", "C", "Si", "C", "C", "Si", "Si", "C", "Si", "C", "Si", "Si", "C", "C", "C", "Si", "C", "C", "Si", "Si", "Si", "C", "Si", "C", "Si", "C", "Si", "C", "Si", "C", "Si", "C", "Si", "C", "Si", "C", "Si", "C", "Si", "C", "Si", "C", "Si", "C", "Si", "C", "Si", "C", "Si", "C", "Si", "C", "Si", "C", "Si", "C", "Si", "C", "Si", "C", "Si", "C", "Si", "C", "Si", "C", "Si", "C", "Si", "Si", "C", "Si", "C", "C", "Si", "C", "Si", "C", "C", "Si", "C", "Si", "Si", "C", "Si", "C", "Si", "C", "Si", "Si", "C", "C", "Ti", "Si", "Si", "Ti", "Ti", "Si", "Si", "Ti", "Ti", "Si", "Si", "Ti", "Ti", "Si", "Si", "Ti", "Ti", "Si", "Si", "Ti", "Ti", "Si", "Si", "Ti", "Ti", "Si", "Si"], "cartesian_positions_angstrom": [[-1.104, 5.062, -15.924], [1.985, 4.481, -15.472], [-0.177, 2.752, -14.99], [-2.096, 7.493, -14.709], [-4.344, 5.638, -14.407], [-2.83, 2.982, -13.683], [-1.932, 5.452, -13.495], [0.379, 4.334, -13.156], [-0.105, 0.21, -12.983], [1.527, 2.155, -11.641], [-3.034, 3.243, -11.578], [-3.101, 7.667, -11.522], [-1.538, 6.617, -11.504], [-1.496, 2.138, -11.506], [-0.006, 3.241, -11.486], [-3.063, 4.352, -10.066], [-4.609, 5.432, -10.051], [-1.538, 5.451, -10.016], [-0.006, 4.351, -9.996], [-0.006, 0.007, -9.979], [1.532, 5.422, -9.957], [1.543, 2.176, -8.493], [-3.078, 3.277, -8.487], [-1.535, 6.537, -8.469], [-1.546, 2.184, -8.452], [-3.075, 7.616, -8.457], [-0.003, 3.262, -8.457], [-4.619, 5.444, -6.94], [-3.079, 4.358, -6.942], [-1.536, 5.443, -6.931], [-1.541, 1.09, -6.917], [-0.001, 0.002, -6.925], [0.002, 4.352, -6.923], [-1.538, 6.532, -5.391], [-3.079, 3.27, -5.393], [-4.618, 6.531, -5.394], [-3.078, 7.62, -5.386], [-1.54, 2.179, -5.386], [-0.0, 3.264, -5.383], [-3.079, 4.354, -3.848], [-1.539, 5.442, -3.848], [-6.157, 4.354, -3.848], [-4.618, 5.442, -3.848], [0.0, 4.354, -3.848], [-1.539, 1.088, -3.848], [-1.539, 6.531, -2.309], [-3.079, 3.265, -2.309], [-4.618, 6.531, -2.309], [-3.079, 7.619, -2.309], [-1.539, 2.177, -2.309], [0.0, 3.265, -2.309], [-3.079, 4.354, -0.77], [-1.539, 5.442, -0.77], [-6.157, 4.354, -0.77], [-4.618, 5.442, -0.77], [0.0, 4.354, -0.77], [-1.539, 1.088, -0.77], [-1.539, 6.531, 0.77], [-3.079, 3.265, 0.77], [-4.618, 6.531, 0.77], [-3.079, 7.619, 0.77], [-1.539, 2.177, 0.77], [0.0, 3.265, 0.77], [-3.079, 4.354, 2.309], [-1.539, 5.442, 2.309], [-6.157, 4.354, 2.309], [-4.618, 5.442, 2.309], [0.0, 4.354, 2.309], [-1.539, 1.088, 2.309], [-1.539, 6.531, 3.848], [-3.079, 3.265, 3.848], [-4.618, 6.531, 3.848], [-3.079, 7.619, 3.848], [-1.539, 2.177, 3.848], [0.0, 3.265, 3.848], [-3.08, 4.354, 5.392], [-1.54, 5.442, 5.392], [-6.157, 4.358, 5.379], [-4.617, 5.445, 5.393], [-0.001, 4.353, 5.385], [-1.542, 1.09, 5.389], [-1.545, 2.177, 6.927], [1.543, 2.185, 6.93], [-3.076, 7.627, 6.915], [-1.542, 6.533, 6.928], [-0.004, 3.263, 6.927], [-3.083, 3.27, 6.945], [0.012, 0.019, 8.436], [-1.548, 1.08, 8.464], [-0.014, 4.349, 8.461], [-1.542, 5.439, 8.473], [-4.614, 5.47, 8.49], [-3.084, 4.36, 8.492], [-3.04, 7.63, 9.953], [-1.552, 2.155, 10.006], [-1.537, 6.531, 10.0], [-0.04, 3.272, 10.008], [1.546, 2.226, 10.043], [-3.085, 3.248, 10.049], [-6.033, 4.444, 11.401], [1.558, 5.342, 11.507], [-0.097, 4.37, 11.552], [-3.097, 4.37, 11.589], [-1.597, 5.479, 11.562], [-4.576, 5.574, 11.597], [1.658, 3.384, 13.041], [-2.206, 6.444, 13.13], [-1.158, 1.752, 13.187], [-4.648, 4.633, 13.682], [-1.44, 4.081, 14.112], [-0.384, 6.677, 14.537], [0.484, 2.51, 14.961], [1.445, 4.98, 15.385], [-3.153, 6.72, 15.716], [-5.316, 4.837, 16.168], [-1.118, 5.237, 16.402], [-3.186, 3.549, 16.804], [-0.157, 2.954, 17.363], [0.85, 5.641, 17.753], [-4.18, 5.948, 17.984], [2.855, 4.092, 18.395], [-1.724, 5.757, 18.868], [-3.909, 3.907, 19.254], [0.257, 4.222, 19.583], [-1.802, 2.556, 19.953], [1.276, 1.964, 20.438], [2.272, 4.643, 20.831], [-2.763, 4.96, 21.086], [-1.89, 7.468, 21.491], [-0.314, 4.773, 22.031], [-2.498, 2.941, 22.381], [1.664, 3.237, 22.717]]}}], "notes_on_the_results": {"notes": ["the search could add or remove atoms at the chemical potentials given, as if from a reservoir, and the interface energy includes what that gained; had the two crystals been their only source, with pure elements left over, the same cells would give 2.75 J/m², or less if those elements reacted in turn"]}, "run_times": ["structure search with the learned potential PET-MAD, 3 runs (128 to 158 atoms): 795 to 1,125 s each on 16 vCPUs (AMD EPYC).", "r²SCAN relaxation in our DFT code, 2 runs (132 to 158 atoms): 129 to 255 s each on 16 vCPUs (AMD EPYC, Intel Xeon).", "r²SCAN single point in our DFT code (158 atoms): 638 s on 16 vCPUs (Intel Xeon).", "r²SCAN single point in our DFT code (132 atoms): 94 s on 16 vCPUs (AMD EPYC)."]}